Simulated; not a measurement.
{"formula": "PdTe2O5", "space_group": "C2/c", "property": "orbital make-up of the electronic states", "method": {"name": "r²SCAN+rVV10, with Löwdin's projections of the states", "program": "our DFT code", "known_error": "In our tests on 61 crystals, our DFT code and VASP agreed within 0.05 eV on a centre and 1 point on a share nine times in ten, but another choice of orbitals often changes a share by 10 to 60% of itself, and typically moves a centre by 0.1 eV, or by 0.3 for an early metal's d and 0.7 for a metal's p."}, "notes": ["Our DFT code projects the states on free atoms' orbitals, made orthogonal by Löwdin's method, and our own script averages over energy, so counts and shares are approximate.", "A shell's centre is the mean energy of the middle 80% of its filled states, over all its element's atoms, and its marks are the means around their 10% and 90% points. Its count includes its share of the bonds, so a formally empty shell has one too.", "What a shell has below the lowest energy that is counted, as in the 2s bands of N, O and F, is left out, so its count can be short.", "Energies are from the valence-band top, and states are counted down to −12 eV, or −17 for Te 5s. A shell may have gaps between its marks, so its centre is a mean and needn't be a level. Weight in a distant band can pull a mark far out, and the centre too.", "The shares of the highest filled and the lowest empty state are means over any states that are degenerate with them. Those within 0.3 eV can differ, since a flatter band nearby can outweigh that state.", "The rest of the states lies in shells that aren't named, such as most elements' outer s, or in no orbital, as between the atoms. Most metals' empty p shells aren't projected on, so their neighbours' counts and shares take in part of that weight.", "These states are calculated without spin–orbit coupling, which would split Te 5p."], "caution": "The crystal's structure or ground state is in some doubt; see the notes after the results.", "values": {"filled_shells": {"Pd 4d": {"electrons_per_atom": 8.6, "centre_eV": -1.56, "lower_mark_eV": -5.1, "upper_mark_eV": -0.3}, "Te 5s": {"electrons_per_atom": 1.4, "centre_eV": -9.02, "lower_mark_eV": -12.1, "upper_mark_eV": -2.2}, "Te 5p": {"electrons_per_atom": 1.9, "centre_eV": -5.3, "lower_mark_eV": -7.4, "upper_mark_eV": -1.9}, "O 2p": {"electrons_per_atom": 4.9, "centre_eV": -3.97, "lower_mark_eV": -7.2, "upper_mark_eV": -1.6}}, "shares_within_0.3_eV_of_the_valence_band_top_percent": {"Pd 4d": 72, "O 2p": 20, "Te 5p": 1, "Te 5s": 1, "the rest": 7}, "shares_within_0.3_eV_of_the_conduction_band_bottom_percent": {"Pd 4d": 49, "O 2p": 21, "Te 5p": 16, "the rest": 13}, "shares_of_the_highest_filled_state_percent": {"Pd 4d": 76, "O 2p": 17, "the rest": 7}, "shares_of_the_lowest_empty_state_percent": {"Pd 4d": 51, "O 2p": 22, "Te 5p": 13, "the rest": 13}}, "structure": {"cell": {"a": 12.422, "b": 5.406, "c": 7.456, "beta": 111.59}, "sites": [["Pd", "4a", 0, 0, 0], ["Te", "8f", 0.1546, 0.4616, 0.3411], ["O", "4e", 0, 0.5896, 0.25], ["O", "8f", 0.1307, 0.2402, 0.1363], ["O", "8f", 0.1368, 0.2312, 0.5223]], "relaxed_in": "r²SCAN+rVV10", "starting_structure": "a calculated one from the Open Quantum Materials Database"}, "ground_state": {"method": "r²SCAN+rVV10", "program": "our DFT code", "energy_above_hull_meV_per_atom": 72, "magnetic_order": "none"}, "notes_on_the_results": {"notes": ["The remaining notes are on the crystal's structure and ground state.", "In our tests on compounds of Rh, Ir, Pd, Pt or Au with oxygen or a halogen, so narrow a gap in r²SCAN+rVV10 was typically 45 to 65% narrower than HSE06's, which may itself be too wide."]}, "run_times": {"this_property": ["Our DFT code, r²SCAN+rVV10 single point with density of states (16 atoms, 100 k-points, 1,152-point k-mesh for the density of states): 33 s on 16 vCPUs (AMD EPYC)."]}}